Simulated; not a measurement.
{"series": "an adatom's exchange into the top layer, as the strain changes (dopant: N; crystal: Si; face: (001)-2×1; cover: none)", "what_changes": "the strain", "about": "These values are gathered from the members' own records, and the series may have further members that aren't given here. A pair of members is compared in the methods that have both. The methods disagree on it if two put it in opposite orders, each by more than any stated margin, and it's otherwise too close to tell if one is within that margin. Signs are counted likewise. A percentage is null where the mean size is within the margin. Agreement between methods doesn't show that they're right.", "quantities": [{"quantity": "the barrier from the lowest earlier minimum on the surface to the saddle, in eV", "methods_and_checks": ["Plane-wave PAW DFT on slabs in the DFT code, with no zero-point terms. A learned potential proposed the structures, r²SCAN+rVV10 converged them, and any other method is a single point on those. This sort of step hasn't been checked against measurements. Where 17 of our saddles' energies from the gas were set against experiments, mostly for small molecules on silicon and metals, r²SCAN+rVV10 was off by 0.38 eV on average (70% of their mean size), and too low in 16. On the same structures the error was 0.30 eV (55%) in rev-vdW-DF2, 0.28 eV (51%) in RPBE. RPBE has no dispersion term, so can put a state that dispersion binds, as it does a large adsorbed molecule, far too high. The methods' agreement is therefore also counted without it."], "members": [{"member": "strained by −3.0% in its plane", "note": "Its own record lists a doubt. ", "r²SCAN+rVV10": 1.0, "HSE06-D3(BJ)": 1.05, "rev-vdW-DF2": 0.78, "RPBE": 0.86}, {"member": "strained by −1.5% in its plane", "note": "Its own record lists a doubt. ", "r²SCAN+rVV10": 1.03, "HSE06-D3(BJ)": 1.05, "rev-vdW-DF2": 0.82, "RPBE": 0.92}, {"member": "none", "note": "Its own record lists a doubt. In one of its states a bare dimer is flat, and the methods disagree on what that costs. The program warned of one of its states in HSE06-D3(BJ).", "r²SCAN+rVV10": 1.13, "HSE06-D3(BJ)": 1.11, "rev-vdW-DF2": 0.88, "RPBE": 0.93}, {"member": "strained by +1.5% in its plane", "note": "Its own record lists a doubt. In one of its states a bare dimer is flat, and the methods disagree on what that costs. The program warned of one of its states in HSE06-D3(BJ).", "r²SCAN+rVV10": 1.24, "HSE06-D3(BJ)": 1.21, "rev-vdW-DF2": 1.09, "RPBE": 1.09}, {"member": "strained by +3.0% in its plane", "note": "Its own record lists a doubt. In one of its states a bare dimer is flat, and the methods disagree on what that costs. The program warned of one of its states in HSE06-D3(BJ).", "r²SCAN+rVV10": 1.26, "HSE06-D3(BJ)": 1.27, "rev-vdW-DF2": 1.11, "RPBE": 1.11}], "agreement": {"margin": 0.03, "all methods but RPBE": {"on_each_member's_sign": {"agree": 5, "disagree": 0}, "on_each_pair's_order": {"agree": 8, "disagree": 0, "too_close_to_tell": 2}}, "all methods": {"on_each_member's_sign": {"agree": 5, "disagree": 0}, "on_each_pair's_order": {"agree": 7, "disagree": 0, "too_close_to_tell": 3}}, "HSE06-D3(BJ) against r²SCAN+rVV10": {"on_each_member's_sign": {"agree": 5, "disagree": 0}, "on_each_pair's_order": {"agree": 8, "disagree": 0, "too_close_to_tell": 2}, "mean_difference": 0.006, "mean_absolute_difference_as_percent_of_the_mean_size": 2.3, "mean_absolute_difference_in_changes_between_members_as_percent_of_their_mean_size": 27.4}, "rev-vdW-DF2 against r²SCAN+rVV10": {"on_each_member's_sign": {"agree": 5, "disagree": 0}, "on_each_pair's_order": {"agree": 8, "disagree": 0, "too_close_to_tell": 2}, "mean_difference": -0.196, "mean_absolute_difference_as_percent_of_the_mean_size": 17.3, "mean_absolute_difference_in_changes_between_members_as_percent_of_their_mean_size": 37.0}, "RPBE against r²SCAN+rVV10": {"on_each_member's_sign": {"agree": 5, "disagree": 0}, "on_each_pair's_order": {"agree": 7, "disagree": 0, "too_close_to_tell": 3}, "mean_difference": -0.15, "mean_absolute_difference_as_percent_of_the_mean_size": 13.3, "mean_absolute_difference_in_changes_between_members_as_percent_of_their_mean_size": 26.0}}}, {"quantity": "the largest rise on the whole way from the reactants to the products, any desorption included, in eV", "methods_and_checks": ["Plane-wave PAW DFT on slabs in the DFT code, with no zero-point terms. A learned potential proposed the structures, r²SCAN+rVV10 converged them, and any other method is a single point on those. This sort of step hasn't been checked against measurements. Where 17 of our saddles' energies from the gas were set against experiments, mostly for small molecules on silicon and metals, r²SCAN+rVV10 was off by 0.38 eV on average (70% of their mean size), and too low in 16. On the same structures the error was 0.30 eV (55%) in rev-vdW-DF2, 0.28 eV (51%) in RPBE. RPBE has no dispersion term, so can put a state that dispersion binds, as it does a large adsorbed molecule, far too high. The methods' agreement is therefore also counted without it."], "members": [{"member": "strained by −3.0% in its plane", "note": "Its own record lists a doubt. ", "r²SCAN+rVV10": 1.0, "HSE06-D3(BJ)": 1.05, "rev-vdW-DF2": 0.78, "RPBE": 0.86}, {"member": "strained by −1.5% in its plane", "note": "Its own record lists a doubt. ", "r²SCAN+rVV10": 1.03, "HSE06-D3(BJ)": 1.05, "rev-vdW-DF2": 0.82, "RPBE": 0.92}, {"member": "none", "note": "Its own record lists a doubt. In one of its states a bare dimer is flat, and the methods disagree on what that costs. The program warned of one of its states in HSE06-D3(BJ).", "r²SCAN+rVV10": 1.13, "HSE06-D3(BJ)": 1.11, "rev-vdW-DF2": 0.88, "RPBE": 0.93}, {"member": "strained by +1.5% in its plane", "note": "Its own record lists a doubt. In one of its states a bare dimer is flat, and the methods disagree on what that costs. The program warned of one of its states in HSE06-D3(BJ).", "r²SCAN+rVV10": 1.24, "HSE06-D3(BJ)": 1.21, "rev-vdW-DF2": 1.09, "RPBE": 1.09}, {"member": "strained by +3.0% in its plane", "note": "Its own record lists a doubt. In one of its states a bare dimer is flat, and the methods disagree on what that costs. The program warned of one of its states in HSE06-D3(BJ).", "r²SCAN+rVV10": 1.26, "HSE06-D3(BJ)": 1.27, "rev-vdW-DF2": 1.11, "RPBE": 1.11}], "agreement": {"margin": 0.03, "all methods but RPBE": {"on_each_member's_sign": {"agree": 5, "disagree": 0}, "on_each_pair's_order": {"agree": 8, "disagree": 0, "too_close_to_tell": 2}}, "all methods": {"on_each_member's_sign": {"agree": 5, "disagree": 0}, "on_each_pair's_order": {"agree": 7, "disagree": 0, "too_close_to_tell": 3}}, "HSE06-D3(BJ) against r²SCAN+rVV10": {"on_each_member's_sign": {"agree": 5, "disagree": 0}, "on_each_pair's_order": {"agree": 8, "disagree": 0, "too_close_to_tell": 2}, "mean_difference": 0.006, "mean_absolute_difference_as_percent_of_the_mean_size": 2.3, "mean_absolute_difference_in_changes_between_members_as_percent_of_their_mean_size": 27.4}, "rev-vdW-DF2 against r²SCAN+rVV10": {"on_each_member's_sign": {"agree": 5, "disagree": 0}, "on_each_pair's_order": {"agree": 8, "disagree": 0, "too_close_to_tell": 2}, "mean_difference": -0.196, "mean_absolute_difference_as_percent_of_the_mean_size": 17.3, "mean_absolute_difference_in_changes_between_members_as_percent_of_their_mean_size": 37.0}, "RPBE against r²SCAN+rVV10": {"on_each_member's_sign": {"agree": 5, "disagree": 0}, "on_each_pair's_order": {"agree": 7, "disagree": 0, "too_close_to_tell": 3}, "mean_difference": -0.15, "mean_absolute_difference_as_percent_of_the_mean_size": 13.3, "mean_absolute_difference_in_changes_between_members_as_percent_of_their_mean_size": 26.0}}}, {"quantity": "the reaction energy, in eV", "methods_and_checks": ["Plane-wave PAW DFT on slabs in the DFT code, with no zero-point terms. A learned potential proposed the structures, r²SCAN+rVV10 converged them, and any other method is a single point on those. This sort of step hasn't been checked against measurements. Where 17 of our saddles' energies from the gas were set against experiments, mostly for small molecules on silicon and metals, r²SCAN+rVV10 was off by 0.38 eV on average (70% of their mean size), and too low in 16. On the same structures the error was 0.30 eV (55%) in rev-vdW-DF2, 0.28 eV (51%) in RPBE. RPBE has no dispersion term, so can put a state that dispersion binds, as it does a large adsorbed molecule, far too high. The methods' agreement is therefore also counted without it."], "members": [{"member": "strained by −3.0% in its plane", "note": "Its own record lists a doubt. ", "r²SCAN+rVV10": -0.94, "HSE06-D3(BJ)": -0.88, "rev-vdW-DF2": -0.88, "RPBE": -0.87}, {"member": "strained by −1.5% in its plane", "note": "Its own record lists a doubt. ", "r²SCAN+rVV10": -0.66, "HSE06-D3(BJ)": -0.57, "rev-vdW-DF2": -0.62, "RPBE": -0.62}, {"member": "none", "note": "Its own record lists a doubt. In one of its states a bare dimer is flat, and the methods disagree on what that costs. The program warned of one of its states in HSE06-D3(BJ).", "r²SCAN+rVV10": -0.4, "HSE06-D3(BJ)": -0.34, "rev-vdW-DF2": -0.35, "RPBE": -0.39}, {"member": "strained by +1.5% in its plane", "note": "Its own record lists a doubt. In one of its states a bare dimer is flat, and the methods disagree on what that costs. The program warned of one of its states in HSE06-D3(BJ).", "r²SCAN+rVV10": -0.1, "HSE06-D3(BJ)": 0.04, "rev-vdW-DF2": 0.12, "RPBE": 0.1}, {"member": "strained by +3.0% in its plane", "note": "Its own record lists a doubt. In one of its states a bare dimer is flat, and the methods disagree on what that costs. The program warned of one of its states in HSE06-D3(BJ) and rev-vdW-DF2.", "r²SCAN+rVV10": 0.15, "HSE06-D3(BJ)": 0.29, "rev-vdW-DF2": 0.26, "RPBE": 0.26}], "agreement": {"margin": 0.03, "all methods but RPBE": {"on_each_member's_sign": {"agree": 4, "disagree": 1}, "on_each_pair's_order": {"agree": 10, "disagree": 0}}, "all methods": {"on_each_member's_sign": {"agree": 4, "disagree": 1}, "on_each_pair's_order": {"agree": 10, "disagree": 0}}, "HSE06-D3(BJ) against r²SCAN+rVV10": {"on_each_member's_sign": {"agree": 4, "disagree": 1}, "on_each_pair's_order": {"agree": 10, "disagree": 0}, "mean_difference": 0.098, "mean_absolute_difference_as_percent_of_the_mean_size": 21.8, "mean_absolute_difference_in_changes_between_members_as_percent_of_their_mean_size": 8.8}, "rev-vdW-DF2 against r²SCAN+rVV10": {"on_each_member's_sign": {"agree": 4, "disagree": 1}, "on_each_pair's_order": {"agree": 10, "disagree": 0}, "mean_difference": 0.096, "mean_absolute_difference_as_percent_of_the_mean_size": 21.3, "mean_absolute_difference_in_changes_between_members_as_percent_of_their_mean_size": 15.3}, "RPBE against r²SCAN+rVV10": {"on_each_member's_sign": {"agree": 4, "disagree": 1}, "on_each_pair's_order": {"agree": 10, "disagree": 0}, "mean_difference": 0.086, "mean_absolute_difference_as_percent_of_the_mean_size": 19.1, "mean_absolute_difference_in_changes_between_members_as_percent_of_their_mean_size": 16.4}}}]}